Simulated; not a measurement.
{"formula": "ScV2O6", "space_group": "Cm", "property": "electric field gradients and quadrupole couplings", "method": {"name": "r²SCAN+U (U = 1 eV on V)", "program": "dft", "known_error": "In our tests on 74 crystals, none a known magnet or with a U, 83 quadrupole couplings lay typically 10% from the measured ones, but small ones can be far off, and in four salts with nearly degenerate d orbitals Fe's Mössbauer splittings were mostly 1.6 to 3 times too large."}, "notes": ["The gradients are for atoms at rest. Vzz is the tensor's principal value of largest size. A coupling is the size of eQVzz/h, for the isotope's tabulated quadrupole moment Q (Stone, IAEA, INDC(NDS)-0833, 2021). A site's number counts its element's sites in the structure's order.", "The gradients are those of the magnetic state, whose order, uneven filling of the orbitals or slight distortion can give a site a gradient or an asymmetry that the structure's symmetry forbids. Where it makes a site's atoms differ, the largest is given. An NQR line leaves out the hyperfine field of that order, which would split it.", "The remaining notes are on the crystal's structure and ground state.", "r²SCAN+U can choose the wrong magnetic order, or give one to a crystal that really has none.", "A U can give moments to a compound with one d electron that really has none, as it does the metal SrVO₃, and VO₂, whose ions really pair."], "caution": "The crystal's structure or ground state is in some doubt; see the notes after the results.", "structure": {"cell": {"a": 10.081, "b": 3.49, "c": 6.942, "beta": 100.02}, "sites": [["Sc", "2a", 0, 0, 0], ["V", "2a", 0.2388, 0, 0.6653], ["V", "2a", 0.7427, 0, 0.3027], ["O", "2a", 0.0961, 0, 0.7479], ["O", "2a", 0.196, 0, 0.3746], ["O", "2a", 0.3691, 0, 0.8595], ["O", "2a", 0.6008, 0, 0.0916], ["O", "2a", 0.7717, 0, 0.5945], ["O", "2a", 0.8867, 0, 0.2185]], "relaxed_in": "r²SCAN+U (U = 1 eV on V)", "starting_structure": "a calculated one from the Alexandria database"}, "values": {"sites": {"Sc": {"Vzz_1e21_V_per_m2": 5.3, "asymmetry": 0.28, "isotope": "45Sc", "quadrupole_coupling_size_MHz": 28.2, "highest_NQR_line_MHz": 5.99}, "V1": {"Vzz_1e21_V_per_m2": -3.13, "asymmetry": 0.2, "Vzz_axis": "towards a neighbouring O", "isotope": "51V", "quadrupole_coupling_size_MHz": 3.93, "highest_NQR_line_MHz": 0.839}, "V2": {"Vzz_1e21_V_per_m2": 8.11, "asymmetry": 0.19, "Vzz_axis": "towards a neighbouring O", "isotope": "51V", "quadrupole_coupling_size_MHz": 10.2, "highest_NQR_line_MHz": 2.18}, "O1": {"Vzz_1e21_V_per_m2": -2.79, "asymmetry": 0.32, "isotope": "17O", "quadrupole_coupling_size_MHz": 1.73, "highest_NQR_line_MHz": 0.509}, "O2": {"Vzz_1e21_V_per_m2": -3.15, "asymmetry": 0.01, "isotope": "17O", "quadrupole_coupling_size_MHz": 1.95, "highest_NQR_line_MHz": 0.586}, "O3": {"Vzz_1e21_V_per_m2": -3.55, "asymmetry": 0.04, "isotope": "17O", "quadrupole_coupling_size_MHz": 2.2, "highest_NQR_line_MHz": 0.659}, "O4": {"Vzz_1e21_V_per_m2": 2.57, "asymmetry": 0.03, "isotope": "17O", "quadrupole_coupling_size_MHz": 1.59, "highest_NQR_line_MHz": 0.477}, "O5": {"Vzz_1e21_V_per_m2": 4.72, "asymmetry": 0.65, "isotope": "17O", "quadrupole_coupling_size_MHz": 2.92, "highest_NQR_line_MHz": 0.818}, "O6": {"Vzz_1e21_V_per_m2": 1.1, "asymmetry": 0.22, "isotope": "17O", "quadrupole_coupling_size_MHz": 0.678, "highest_NQR_line_MHz": 0.201}}}, "ground_state": {"method": "r²SCAN+U", "program": "dft", "energy_above_hull_meV_per_atom": 54, "magnetic_order": "ferromagnetic", "kind_of_order_is_decided_in_this_method": false}, "notes_on_the_results": {"notes": ["By Löwdin's projections, V1's d orbitals hold 3.18 electrons, and dxy + dx²−y² − (dxz + dyz)/2 − dz² is −0.05, with z along the axis of Vzz; V2's d orbitals hold 3.24 electrons, and dxy + dx²−y² − (dxz + dyz)/2 − dz² is +0.44, with z along the axis of Vzz. These counts move charge from anions to cations, so they compare only between sites with like neighbours, and to about 0.03 electron. A positive imbalance makes Vzz more positive, but uneven p orbitals, which aren't counted, often outweigh it.", "The remaining notes are on the crystal's structure and ground state.", "The magnetic order is undecided, since the lowest states are too close to rank with confidence.", "The electrons with a U may settle in several states, and this is the lowest that a search found in this cell."]}, "run_times": {"this_property": ["r²SCAN+U single point with electric field gradients (9 atoms, 384 k-points, spin-polarised): 13 s on 16 vCPUs (AMD EPYC).", "r²SCAN+U single point (9 atoms, 384 k-points, spin-polarised): 27 s on 16 vCPUs (Intel Xeon).", "Together these used 11 vCPU-minutes."]}}